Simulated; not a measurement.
{"material": "NbZn₃ on Ga₂AsP(001)", "family": "metallic compounds on III–V and II–VI semiconductors", "design": {"semiconductor": "Ga2AsP", "face": "(001)", "contact": "NbZn3"}, "name": "NbZn₃ on Ga₂AsP(001)", "semiconductor": "Ga2AsP", "semiconductor_face": "(001)", "contact": "NbZn3", "contact_structure": "relaxed from COD 2310977", "contact_space_group": "Pm-3m", "spin": "none, so any magnetic order is left out", "terminating_element": null, "segregated_element": null, "method": "Periodic cells of alternating semiconductor and contact, each with two interfaces and its own orientation of the contact, which takes the strain. The learned potential PET-MAD chose each cell's endings and arrangement. Our DFT code then relaxed all but the semiconductor's middle in r²SCAN (PAW, 480 eV). A barrier joins r²SCAN's Fermi level to the bulk's HSE06 band edges through the electrostatic potential in that middle, with spin–orbit coupling in the valence edge. It and the interface energy are means of the cell's two interfaces. The interface energy is against the bulk semiconductor and the strained contact, whose strain energy is the learned potential's, at the chemical potentials given, which are in the middle of any range that is left free, and against the pure element for any added atoms. That with no reservoir has each cell at the potentials that favour it least, of those that the two crystals allow with the difference between the two mixed elements held as given. A relaxation has settled once its forces are under 0.12 eV/Å and the next step promises under 0.03 eV, or once they are under 0.35 eV/Å and two steps have gained under 0.03 eV.", "check_against_measurements": {"summary": "This method failed its comparison with measurements on such contacts. Against 47 published barriers of cleanly laid contacts on III–V crystals, nearly all pure metals and two on an antimony-covered face, it was 0.30 eV off (root mean square), and 0.19 eV too low on average. The difference between two contacts on one crystal was 0.22 eV off, which is worse than the 0.17 eV of predicting none, though the difference between two semiconductors under one metal did beat that. These compounds, the ordered alloys and interface energies are unchecked. So these values are this method's, and aren't known to be a real contact's.", "properties": {}}, "notes": ["arsenic's chemical potential is against its layers as r²SCAN relaxed them, which lie much further apart than in grey arsenic", "every interface is clean and at 0 K; the search lets the outer 3 to 4 Å of each crystal mix, which for a reactive metal can take up most or all of the contact, as that may be only 11 Å thick", "the search is short and can miss the lowest arrangement, and the barriers have no image lowering or band bending", "the k-mesh is shifted to leave out the zone's centre, so states at a band's very edge aren't sampled; a negative barrier means that the Fermi level lies in the band, and its size is rough", "VASP supplied the band edges' small steps from the k-mesh to the true extrema, and the spin–orbit shift", "the two mixed elements' chemical potentials differ as the energies of formation of GaAs and GaP do, or as nearly as the contact allows", "Ga₂AsP is an ordered crystal, which stands for the alloy with equal parts"], "caution": "Some of these results are doubtful; see the notes after them.", "electron_barrier_eV": 1.07, "hole_barrier_eV": 0.74, "hse06_band_gap_eV": 1.81, "interface_energy_J_per_m2": 0.92, "interface_energy_with_no_reservoir_J_per_m2": 1.25, "values_are": "means over the cells", "cells_without_a_result": 0, "barrier_standard_error_eV": 0.22, "barrier_standard_error_is": "from these cells' scatter", "chemical_potentials_against_the_elements_eV": {"Ga": -0.44, "As": -0.44, "P": -0.59, "Nb": -0.41, "Zn": -0.14}, "cells": [{"contact_face": "(100)", "contact_strains_percent": [0.8, 0.7], "area_angstrom2": 61.8, "formula": "As20Ga36Nb18P20Zn40", "electron_barrier_eV": 0.85, "hole_barrier_eV": 0.96, "interface_energy_J_per_m2": 0.77, "k_mesh": [4, 4, 1], "largest_force_eV_per_angstrom": 0.108, "relaxation_settled": true, "thickest_mixed_layer_angstrom": 0.2, "contact_atoms": 58, "contact_atoms_over_3.6_angstrom_from_the_semiconductors": 40, "structure_from_the_learned_potential": {"lattice_angstrom": [[7.861, 0.0, 0.0], [0.0, 7.861, 0.0], [3.922, -3.924, 40.674]], "species": ["Zn", "Zn", "Zn", "Zn", "Zn", "Zn", "Zn", "Zn", "Zn", "Zn", "Zn", "Zn", "Nb", "Nb", "Nb", "Nb", "P", "P", "P", "P", "Nb", "Ga", "Ga", "Ga", "Ga", "As", "As", "As", "As", "Ga", "Ga", "Ga", "Ga", "P", "P", "P", "P", "Ga", "Ga", "Ga", "Ga", "As", "As", "As", "As", "Ga", "Ga", "Ga", "Ga", "P", "P", "P", "P", "Ga", "Ga", "Ga", "Ga", "As", "As", "As", "As", "Ga", "Ga", "Ga", "Ga", "P", "P", "P", "P", "Ga", "Ga", "Ga", "Ga", "As", "As", "As", "As", "Ga", "Ga", "Ga", "Ga", "P", "P", "P", "P", "Ga", "Ga", "Ga", "Ga", "Nb", "As", "As", "As", "As", "Nb", "Nb", "Nb", "Nb", "Zn", "Zn", "Zn", "Zn", "Zn", "Zn", "Zn", "Zn", "Zn", "Zn", "Zn", "Zn", "Zn", "Zn", "Zn", "Zn", "Nb", "Nb", "Nb", "Nb", "Zn", "Zn", "Zn", "Zn", "Zn", "Zn", "Zn", "Zn", "Zn", "Zn", "Zn", "Zn", "Nb", "Nb", "Nb", "Nb"], "cartesian_positions_angstrom": [[5.902, 3.945, -16.478], [5.904, 7.841, -16.477], [1.972, 3.944, -16.478], [1.97, 7.84, -16.478], [0.004, 1.964, -16.48], [3.936, 1.961, -16.41], [0.005, 5.893, -16.408], [3.936, 5.895, -16.399], [0.008, 3.968, -14.654], [0.007, 7.82, -14.653], [3.937, 3.921, -14.582], [3.938, 0.004, -14.581], [5.925, 1.966, -14.493], [1.946, 1.962, -14.493], [1.997, 5.896, -14.414], [5.876, 5.895, -14.412], [1.984, 3.926, -12.708], [5.88, 0.003, -12.707], [5.88, 3.928, -12.706], [1.988, 0.004, -12.709], [0.007, 1.965, -12.548], [3.933, 0.024, -11.264], [3.931, 3.899, -11.265], [0.001, 4.103, -11.151], [0.002, 7.686, -11.154], [3.93, 5.892, -9.832], [3.929, 1.961, -9.795], [0.0, 1.96, -9.732], [-0.002, 5.895, -9.631], [1.993, 1.964, -8.328], [5.866, 1.963, -8.33], [5.802, 5.895, -8.282], [2.056, 5.895, -8.284], [5.889, 0.005, -6.964], [5.889, 3.922, -6.965], [1.972, 7.866, -6.964], [1.971, 3.923, -6.964], [0.0, 0.0, -5.61], [7.861, 3.931, -5.61], [3.93, 7.862, -5.61], [3.93, 3.931, -5.61], [0.0, 1.965, -4.171], [0.0, 5.896, -4.171], [3.93, 1.965, -4.171], [3.93, 5.896, -4.171], [5.896, 1.965, -2.731], [5.896, 5.896, -2.731], [1.965, 1.965, -2.731], [1.965, 5.896, -2.731], [5.896, 0.0, -1.39], [5.896, 3.931, -1.39], [1.965, 7.862, -1.39], [1.965, 3.931, -1.39], [0.0, 0.0, -0.048], [7.861, 3.931, -0.048], [3.93, 7.862, -0.048], [3.93, 3.931, -0.048], [0.0, 1.965, 1.39], [0.0, 5.896, 1.39], [3.93, 1.965, 1.39], [3.93, 5.896, 1.39], [5.896, 1.965, 2.83], [5.896, 5.896, 2.83], [1.965, 1.965, 2.83], [1.965, 5.896, 2.83], [5.896, 0.0, 4.172], [5.896, 3.931, 4.172], [1.965, 7.862, 4.172], [1.965, 3.931, 4.172], [0.0, 0.0, 5.513], [7.861, 3.931, 5.513], [3.93, 7.862, 5.513], [3.93, 3.931, 5.513], [0.012, 1.964, 6.96], [0.014, 5.896, 6.961], [3.917, 1.964, 6.96], [3.916, 5.896, 6.961], [5.895, 5.963, 8.36], [5.895, 1.903, 8.361], [1.965, 1.958, 8.421], [1.966, 5.904, 8.424], [5.893, 3.932, 9.658], [1.965, 0.001, 9.762], [1.964, 3.928, 9.773], [5.897, 7.862, 9.777], [7.694, 3.93, 11.073], [4.098, 3.932, 11.079], [3.911, 0.004, 11.102], [0.021, 0.003, 11.105], [1.963, 3.933, 12.548], [7.831, 5.95, 12.676], [3.948, 5.954, 12.676], [7.832, 1.913, 12.677], [3.948, 1.912, 12.678], [5.892, 5.934, 14.547], [5.892, 1.932, 14.548], [1.96, 2.02, 14.566], [1.958, 5.849, 14.569], [0.012, 0.002, 14.697], [3.909, 0.002, 14.694], [7.815, 3.934, 14.729], [3.968, 3.934, 14.731], [1.964, 0.003, 16.488], [5.894, 3.934, 16.507], [5.893, 0.003, 16.515], [7.847, 1.974, 16.558], [3.934, 1.974, 16.557], [7.847, 5.894, 16.558], [3.934, 5.895, 16.558], [1.963, 3.933, 16.572], [3.928, 0.004, 18.445], [3.926, 3.934, 18.456], [7.853, 0.003, 18.445], [7.854, 3.934, 18.457], [1.958, 5.909, 18.46], [1.959, 1.96, 18.459], [5.889, 5.899, 18.458], [5.889, 1.969, 18.457], [1.962, 0.004, 20.381], [1.963, 3.933, 20.379], [5.892, 0.004, 20.379], [5.892, 3.933, 20.38], [3.925, 5.901, 20.382], [3.925, 1.97, 20.383], [7.855, 5.9, 20.383], [7.855, 1.97, 20.382], [3.926, 0.008, 22.304], [3.926, 3.931, 22.304], [7.856, 0.008, 22.314], [7.856, 3.932, 22.314], [1.952, 5.9, 22.305], [1.956, 1.97, 22.305], [5.896, 5.9, 22.305], [5.892, 1.97, 22.305]]}, "structure_relaxed_in_r2scan": {"lattice_angstrom": [[7.861, 0.0, 0.0], [0.0, 7.861, 0.0], [3.924, -3.927, 40.746]], "species": ["Zn", "Zn", "Zn", "Zn", "Zn", "Zn", "Zn", "Zn", "Zn", "Zn", "Zn", "Zn", "Nb", "Nb", "Nb", "Nb", "P", "P", "P", "P", "Nb", "Ga", "Ga", "Ga", "Ga", "As", "As", "As", "As", "Ga", "Ga", "Ga", "Ga", "P", "P", "P", "P", "Ga", "Ga", "Ga", "Ga", "As", "As", "As", "As", "Ga", "Ga", "Ga", "Ga", "P", "P", "P", "P", "Ga", "Ga", "Ga", "Ga", "As", "As", "As", "As", "Ga", "Ga", "Ga", "Ga", "P", "P", "P", "P", "Ga", "Ga", "Ga", "Ga", "As", "As", "As", "As", "Ga", "Ga", "Ga", "Ga", "P", "P", "P", "P", "Ga", "Ga", "Ga", "Ga", "Nb", "As", "As", "As", "As", "Nb", "Nb", "Nb", "Nb", "Zn", "Zn", "Zn", "Zn", "Zn", "Zn", "Zn", "Zn", "Zn", "Zn", "Zn", "Zn", "Zn", "Zn", "Zn", "Zn", "Nb", "Nb", "Nb", "Nb", "Zn", "Zn", "Zn", "Zn", "Zn", "Zn", "Zn", "Zn", "Zn", "Zn", "Zn", "Zn", "Nb", "Nb", "Nb", "Nb"], "cartesian_positions_angstrom": [[5.894, 3.944, -16.499], [5.896, 7.847, -16.501], [1.969, 3.944, -16.503], [1.972, 7.845, -16.501], [0.0, 1.964, -16.526], [3.93, 1.964, -16.399], [0.002, 5.895, -16.461], [3.931, 5.894, -16.434], [0.004, 4.0, -14.678], [0.003, 7.792, -14.678], [3.929, 3.921, -14.586], [3.929, 0.008, -14.588], [5.969, 1.967, -14.491], [1.89, 1.965, -14.499], [1.983, 5.897, -14.438], [5.881, 5.893, -14.438], [2.004, 3.907, -12.738], [5.864, 0.021, -12.74], [5.86, 3.907, -12.737], [2.007, 0.022, -12.736], [0.006, 1.964, -12.55], [3.933, 0.034, -11.263], [3.929, 3.894, -11.262], [-0.002, 4.106, -11.148], [0.006, 7.684, -11.148], [3.933, 5.895, -9.823], [3.933, 1.964, -9.762], [0.002, 1.965, -9.726], [0.002, 5.896, -9.622], [1.993, 1.965, -8.318], [5.871, 1.965, -8.318], [5.801, 5.895, -8.276], [2.064, 5.896, -8.277], [5.893, 0.006, -6.953], [5.893, 3.924, -6.952], [1.969, 7.867, -6.953], [1.969, 3.924, -6.953], [0.0, 0.0, -5.61], [7.861, 3.931, -5.61], [3.93, 7.862, -5.61], [3.93, 3.931, -5.61], [0.0, 1.965, -4.171], [0.0, 5.896, -4.171], [3.93, 1.965, -4.171], [3.93, 5.896, -4.171], [5.896, 1.965, -2.731], [5.896, 5.896, -2.731], [1.965, 1.965, -2.731], [1.965, 5.896, -2.731], [5.896, 0.0, -1.39], [5.896, 3.931, -1.39], [1.965, 7.862, -1.39], [1.965, 3.931, -1.39], [0.0, 0.0, -0.048], [7.861, 3.931, -0.048], [3.93, 7.862, -0.048], [3.93, 3.931, -0.048], [0.0, 1.965, 1.39], [0.0, 5.896, 1.39], [3.93, 1.965, 1.39], [3.93, 5.896, 1.39], [5.896, 1.965, 2.83], [5.896, 5.896, 2.83], [1.965, 1.965, 2.83], [1.965, 5.896, 2.83], [5.896, 0.0, 4.172], [5.896, 3.931, 4.172], [1.965, 7.862, 4.172], [1.965, 3.931, 4.172], [0.0, 0.0, 5.513], [7.861, 3.931, 5.513], [3.93, 7.862, 5.513], [3.93, 3.931, 5.513], [0.014, 1.967, 6.952], [0.014, 5.894, 6.952], [3.915, 1.967, 6.952], [3.915, 5.894, 6.951], [5.895, 5.966, 8.356], [5.894, 1.895, 8.356], [1.964, 1.96, 8.42], [1.964, 5.901, 8.42], [5.894, 3.931, 9.643], [1.964, -0.0, 9.734], [1.964, 3.931, 9.767], [5.895, 7.861, 9.765], [7.705, 3.932, 11.052], [4.084, 3.93, 11.055], [3.907, 0.002, 11.101], [0.022, 0.003, 11.102], [1.963, 3.931, 12.566], [7.836, 5.96, 12.693], [3.948, 5.961, 12.693], [7.836, 1.904, 12.693], [3.947, 1.903, 12.693], [5.892, 5.916, 14.543], [5.892, 1.952, 14.544], [1.959, 2.049, 14.545], [1.962, 5.821, 14.541], [0.001, 0.003, 14.694], [3.922, 0.005, 14.695], [7.793, 3.934, 14.74], [3.99, 3.932, 14.741], [1.961, 0.004, 16.467], [5.892, 3.933, 16.535], [5.892, 0.003, 16.522], [7.851, 1.97, 16.564], [3.932, 1.968, 16.563], [7.851, 5.9, 16.561], [3.93, 5.898, 16.563], [1.961, 3.935, 16.581], [3.925, 0.005, 18.458], [3.927, 3.932, 18.474], [7.857, 0.003, 18.463], [7.853, 3.935, 18.478], [1.962, 5.905, 18.48], [1.957, 1.964, 18.476], [5.889, 5.902, 18.467], [5.894, 1.965, 18.464], [1.962, 0.005, 20.4], [1.961, 3.933, 20.407], [5.892, 0.005, 20.404], [5.89, 3.933, 20.407], [3.925, 5.899, 20.402], [3.926, 1.969, 20.402], [7.855, 5.898, 20.408], [7.855, 1.968, 20.404], [3.924, 0.007, 22.328], [3.927, 3.932, 22.333], [7.856, 0.004, 22.346], [7.854, 3.932, 22.352], [1.95, 5.898, 22.333], [1.955, 1.969, 22.342], [5.898, 5.902, 22.334], [5.896, 1.966, 22.343]]}}, {"contact_face": "(100)", "contact_strains_percent": [0.8, 0.7], "area_angstrom2": 77.2, "formula": "As25Ga45Nb20P24Zn60", "electron_barrier_eV": 1.28, "hole_barrier_eV": 0.52, "interface_energy_J_per_m2": 1.06, "k_mesh": [4, 4, 1], "largest_force_eV_per_angstrom": 0.072, "relaxation_settled": true, "thickest_mixed_layer_angstrom": 0.1, "contact_atoms": 80, "contact_atoms_over_3.6_angstrom_from_the_semiconductors": 53, "structure_from_the_learned_potential": {"lattice_angstrom": [[-7.861, 3.931, 0.0], [-3.93, -7.861, 0.0], [-0.781, 1.357, 42.019]], "species": ["Zn", "Zn", "Zn", "Zn", "Zn", "Zn", "Zn", "Zn", "Zn", "Zn", "Zn", "Zn", "Nb", "Zn", "Nb", "Nb", "Zn", "Nb", "P", "Nb", "P", "P", "P", "Ga", "Ga", "Ga", "Ga", "Ga", "As", "As", "As", "As", "As", "Ga", "Ga", "Ga", "Ga", "Ga", "P", "P", "P", "P", "P", "Ga", "Ga", "Ga", "Ga", "Ga", "As", "As", "As", "As", "As", "Ga", "Ga", "Ga", "Ga", "Ga", "P", "P", "P", "P", "P", "Ga", "Ga", "Ga", "Ga", "Ga", "As", "As", "As", "As", "As", "Ga", "Ga", "Ga", "Ga", "Ga", "P", "P", "P", "P", "P", "Ga", "Ga", "Ga", "Ga", "Ga", "As", "As", "As", "As", "As", "Ga", "Ga", "Ga", "Ga", "Ga", "P", "P", "P", "P", "P", "Ga", "Ga", "Ga", "Ga", "Ga", "As", "As", "As", "As", "As", "Zn", "Zn", "Zn", "Zn", "Zn", "Zn", "Zn", "Zn", "Zn", "Zn", "Zn", "Zn", "Zn", "Zn", "Nb", "Nb", "Zn", "Nb", "Nb", "Nb", "Zn", "Zn", "Zn", "Zn", "Zn", "Zn", "Zn", "Zn", "Zn", "Zn", "Zn", "Zn", "Zn", "Zn", "Zn", "Zn", "Nb", "Nb", "Nb", "Nb", "Nb", "Zn", "Zn", "Zn", "Zn", "Zn", "Zn", "Zn", "Zn", "Zn", "Zn", "Zn", "Zn", "Zn", "Zn", "Zn", "Nb", "Nb", "Nb", "Nb", "Nb"], "cartesian_positions_angstrom": [[-6.961, 0.007, -15.772], [-7.34, -2.795, -15.76], [-4.571, -3.168, -15.742], [-1.893, -3.58, -15.706], [-1.518, -0.814, -15.678], [-6.545, 2.681, -15.676], [-4.184, -0.325, -15.671], [-10.095, -2.383, -15.611], [-5.035, -5.881, -15.585], [-7.776, -5.502, -15.588], [-8.246, 1.518, -13.879], [-8.776, -3.88, -13.814], [-8.348, -1.176, -13.768], [-3.444, -4.911, -13.72], [-3.85, -7.643, -13.711], [-3.135, -1.954, -13.676], [-2.838, 1.135, -13.636], [-6.042, -4.003, -13.635], [-5.75, -1.605, -13.612], [-5.642, 0.912, -13.517], [-1.909, -3.739, -12.293], [-1.829, -0.393, -12.21], [-6.117, 3.05, -12.156], [-4.505, -3.892, -11.379], [-7.544, -3.968, -11.336], [-7.375, 0.11, -11.312], [-4.217, 0.128, -11.279], [-7.867, 3.86, -10.741], [-7.794, -1.947, -9.89], [-4.047, -1.948, -9.844], [-7.802, -5.85, -9.72], [-3.929, -5.764, -9.74], [-7.861, 1.8, -9.568], [-9.754, -1.917, -8.39], [-5.923, -1.969, -8.315], [-2.09, -2.012, -8.33], [-5.879, -5.906, -8.264], [-5.821, 1.978, -8.248], [-9.814, -3.881, -6.976], [-1.977, -3.945, -6.957], [-5.897, -3.926, -6.941], [-5.888, -0.011, -6.941], [-1.972, -0.038, -6.965], [-7.861, -3.931, -5.61], [-7.861, 0.0, -5.61], [-3.93, -3.931, -5.61], [-3.93, 0.0, -5.61], [0.0, 0.0, -5.61], [-7.861, -1.965, -4.171], [-7.861, 1.965, -4.171], [-3.93, -1.965, -4.171], [-3.93, 1.965, -4.171], [-3.93, -5.896, -4.171], [-9.826, -1.965, -2.731], [-1.965, -1.965, -2.731], [-5.896, -1.965, -2.731], [-5.896, 1.965, -2.731], [-5.896, -5.896, -2.731], [-9.826, -3.931, -1.39], [-1.965, -3.931, -1.39], [-5.896, -3.931, -1.39], [-5.896, 0.0, -1.39], [-1.965, 0.0, -1.39], [-7.861, -3.931, -0.048], [-7.861, 0.0, -0.048], [-3.93, -3.931, -0.048], [-3.93, 0.0, -0.048], [0.0, 0.0, -0.048], [-7.861, -1.965, 1.39], [-7.861, 1.965, 1.39], [-3.93, -1.965, 1.39], [-3.93, 1.965, 1.39], [-3.93, -5.896, 1.39], [-9.826, -1.965, 2.83], [-1.965, -1.965, 2.83], [-5.896, -1.965, 2.83], [-5.896, 1.965, 2.83], [-5.896, -5.896, 2.83], [-9.826, -3.931, 4.172], [-1.965, -3.931, 4.172], [-5.896, -3.931, 4.172], [-5.896, 0.0, 4.172], [-1.965, 0.0, 4.172], [-7.861, -3.931, 5.513], [-7.861, 0.0, 5.513], [-3.93, -3.931, 5.513], [-3.93, 0.0, 5.513], [0.0, 0.0, 5.513], [-7.835, -1.968, 6.965], [-7.86, 1.965, 6.941], [-3.949, -1.952, 6.954], [-3.927, 1.957, 6.946], [-3.949, -5.902, 6.955], [-9.826, -1.974, 8.356], [-1.971, -1.896, 8.357], [-5.894, 1.897, 8.368], [-5.914, -5.883, 8.408], [-5.882, -1.97, 8.449], [-2.004, -3.88, 9.621], [-9.787, -4.001, 9.667], [-1.972, 0.043, 9.785], [-5.876, -3.953, 9.805], [-5.887, -0.008, 9.815], [-7.956, 0.052, 11.001], [-11.719, -3.925, 11.031], [-7.875, -3.977, 11.102], [-3.861, -3.902, 11.109], [-3.916, -0.024, 11.225], [-8.472, -1.937, 12.388], [-3.107, -5.907, 12.466], [-8.166, 2.0, 12.465], [-4.086, -2.032, 12.656], [-7.619, -5.884, 12.723], [-6.033, 2.43, 13.515], [-2.588, -2.212, 14.61], [-5.474, -1.969, 14.691], [-11.277, -3.575, 14.779], [-8.168, -1.414, 14.796], [-3.065, -4.886, 14.815], [-7.833, 1.234, 14.819], [-5.867, -4.66, 14.841], [-2.267, 0.589, 14.876], [-8.428, -4.049, 14.883], [-4.859, 0.773, 14.899], [-1.071, -1.024, 16.627], [-4.214, -3.378, 16.673], [-6.57, -0.238, 16.656], [-6.19, 2.558, 16.652], [-9.358, 0.188, 16.711], [-9.707, -2.547, 16.737], [-6.932, -2.973, 16.757], [-4.617, -6.13, 16.774], [-3.805, -0.68, 16.775], [-7.38, -5.744, 16.782], [-11.278, -3.784, 18.64], [-2.62, -2.204, 18.67], [-5.777, -4.547, 18.665], [-5.018, 0.959, 18.63], [-8.143, -1.39, 18.648], [-3.03, -4.938, 18.659], [-2.243, 0.539, 18.659], [-5.398, -1.799, 18.676], [-8.555, -4.16, 18.642], [-7.737, 1.347, 18.624], [-9.718, -2.588, 20.569], [-1.065, -1.018, 20.574], [-4.211, -3.376, 20.584], [-7.359, -5.731, 20.562], [-6.573, -0.226, 20.569], [-4.604, -6.131, 20.564], [-3.821, -0.617, 20.567], [-6.972, -2.981, 20.571], [-6.184, 2.523, 20.576], [-9.318, 0.161, 20.58], [-11.289, -3.755, 22.502], [-2.64, -2.192, 22.492], [-5.781, -4.565, 22.498], [-4.99, 0.957, 22.482], [-8.143, -1.412, 22.497], [-3.042, -4.955, 22.507], [-2.242, 0.563, 22.499], [-5.387, -1.808, 22.49], [-8.532, -4.16, 22.488], [-7.755, 1.345, 22.493], [-9.725, -2.594, 24.431], [-1.075, -1.005, 24.405], [-4.216, -3.394, 24.421], [-7.351, -5.718, 24.448], [-6.562, -0.227, 24.39], [-4.617, -6.122, 24.473], [-3.828, -0.608, 24.413], [-6.962, -3.0, 24.418], [-6.161, 2.527, 24.402], [-9.332, 0.16, 24.426]]}, "structure_relaxed_in_r2scan": {"lattice_angstrom": [[-7.861, 3.931, 0.0], [-3.93, -7.861, 0.0], [-0.78, 1.349, 42.026]], "species": ["Zn", "Zn", "Zn", "Zn", "Zn", "Zn", "Zn", "Zn", "Zn", "Zn", "Zn", "Zn", "Nb", "Zn", "Nb", "Nb", "Zn", "Nb", "P", "Nb", "P", "P", "P", "Ga", "Ga", "Ga", "Ga", "Ga", "As", "As", "As", "As", "As", "Ga", "Ga", "Ga", "Ga", "Ga", "P", "P", "P", "P", "P", "Ga", "Ga", "Ga", "Ga", "Ga", "As", "As", "As", "As", "As", "Ga", "Ga", "Ga", "Ga", "Ga", "P", "P", "P", "P", "P", "Ga", "Ga", "Ga", "Ga", "Ga", "As", "As", "As", "As", "As", "Ga", "Ga", "Ga", "Ga", "Ga", "P", "P", "P", "P", "P", "Ga", "Ga", "Ga", "Ga", "Ga", "As", "As", "As", "As", "As", "Ga", "Ga", "Ga", "Ga", "Ga", "P", "P", "P", "P", "P", "Ga", "Ga", "Ga", "Ga", "Ga", "As", "As", "As", "As", "As", "Zn", "Zn", "Zn", "Zn", "Zn", "Zn", "Zn", "Zn", "Zn", "Zn", "Zn", "Zn", "Zn", "Zn", "Nb", "Nb", "Zn", "Nb", "Nb", "Nb", "Zn", "Zn", "Zn", "Zn", "Zn", "Zn", "Zn", "Zn", "Zn", "Zn", "Zn", "Zn", "Zn", "Zn", "Zn", "Zn", "Nb", "Nb", "Nb", "Nb", "Nb", "Zn", "Zn", "Zn", "Zn", "Zn", "Zn", "Zn", "Zn", "Zn", "Zn", "Zn", "Zn", "Zn", "Zn", "Zn", "Nb", "Nb", "Nb", "Nb", "Nb"], "cartesian_positions_angstrom": [[-6.97, 0.01, -15.751], [-7.372, -2.78, -15.744], [-4.582, -3.154, -15.741], [-1.898, -3.573, -15.694], [-1.505, -0.793, -15.674], [-6.555, 2.692, -15.654], [-4.179, -0.335, -15.654], [-10.128, -2.38, -15.609], [-5.02, -5.891, -15.591], [-7.761, -5.494, -15.581], [-8.244, 1.533, -13.917], [-8.802, -3.855, -13.834], [-8.378, -1.158, -13.726], [-3.432, -4.872, -13.744], [-3.861, -7.636, -13.65], [-3.146, -1.973, -13.654], [-2.827, 1.082, -13.667], [-6.045, -4.009, -13.616], [-5.758, -1.606, -13.632], [-5.631, 0.894, -13.494], [-1.933, -3.755, -12.247], [-1.825, -0.365, -12.17], [-6.072, 3.088, -12.132], [-4.534, -3.933, -11.349], [-7.557, -3.995, -11.328], [-7.278, 0.111, -11.319], [-4.215, 0.14, -11.255], [-7.826, 3.862, -10.744], [-7.806, -1.946, -9.899], [-4.04, -1.955, -9.852], [-7.808, -5.859, -9.695], [-3.931, -5.771, -9.724], [-7.862, 1.785, -9.58], [-9.757, -1.905, -8.372], [-5.93, -1.966, -8.323], [-2.088, -2.019, -8.33], [-5.872, -5.912, -8.244], [-5.836, 1.976, -8.234], [-9.816, -3.879, -6.975], [-1.976, -3.939, -6.948], [-5.897, -3.921, -6.944], [-5.889, -0.015, -6.939], [-1.97, -0.042, -6.964], [-7.861, -3.931, -5.61], [-7.861, 0.0, -5.61], [-3.93, -3.931, -5.61], [-3.93, 0.0, -5.61], [0.0, 0.0, -5.61], [-7.861, -1.965, -4.171], [-7.861, 1.965, -4.171], [-3.93, -1.965, -4.171], [-3.93, 1.965, -4.171], [-3.93, -5.896, -4.171], [-9.826, -1.965, -2.731], [-1.965, -1.965, -2.731], [-5.896, -1.965, -2.731], [-5.896, 1.965, -2.731], [-5.896, -5.896, -2.731], [-9.826, -3.931, -1.39], [-1.965, -3.931, -1.39], [-5.896, -3.931, -1.39], [-5.896, 0.0, -1.39], [-1.965, 0.0, -1.39], [-7.861, -3.931, -0.048], [-7.861, 0.0, -0.048], [-3.93, -3.931, -0.048], [-3.93, 0.0, -0.048], [0.0, 0.0, -0.048], [-7.861, -1.965, 1.39], [-7.861, 1.965, 1.39], [-3.93, -1.965, 1.39], [-3.93, 1.965, 1.39], [-3.93, -5.896, 1.39], [-9.826, -1.965, 2.83], [-1.965, -1.965, 2.83], [-5.896, -1.965, 2.83], [-5.896, 1.965, 2.83], [-5.896, -5.896, 2.83], [-9.826, -3.931, 4.172], [-1.965, -3.931, 4.172], [-5.896, -3.931, 4.172], [-5.896, 0.0, 4.172], [-1.965, 0.0, 4.172], [-7.861, -3.931, 5.513], [-7.861, 0.0, 5.513], [-3.93, -3.931, 5.513], [-3.93, 0.0, 5.513], [0.0, 0.0, 5.513], [-7.838, -1.969, 6.965], [-7.861, 1.965, 6.941], [-3.947, -1.953, 6.955], [-3.928, 1.957, 6.944], [-3.954, -5.905, 6.954], [-9.832, -1.982, 8.359], [-1.969, -1.901, 8.367], [-5.893, 1.899, 8.37], [-5.918, -5.899, 8.413], [-5.884, -1.979, 8.447], [-2.008, -3.894, 9.619], [-9.793, -3.997, 9.669], [-1.97, 0.028, 9.79], [-5.88, -3.964, 9.792], [-5.882, -0.012, 9.797], [-7.948, 0.044, 10.976], [-11.712, -3.929, 11.041], [-7.881, -3.976, 11.089], [-3.868, -3.902, 11.094], [-3.923, -0.04, 11.22], [-8.464, -1.932, 12.366], [-3.076, -5.903, 12.467], [-8.194, 1.972, 12.445], [-4.118, -2.041, 12.644], [-7.641, -5.899, 12.69], [-6.046, 2.421, 13.483], [-2.566, -2.209, 14.574], [-5.464, -1.933, 14.699], [-11.289, -3.552, 14.74], [-8.179, -1.406, 14.777], [-3.086, -4.874, 14.8], [-7.844, 1.268, 14.81], [-5.852, -4.625, 14.855], [-2.262, 0.618, 14.838], [-8.395, -4.049, 14.835], [-4.845, 0.778, 14.864], [-1.067, -1.02, 16.659], [-4.207, -3.368, 16.716], [-6.563, -0.22, 16.667], [-6.177, 2.585, 16.599], [-9.351, 0.173, 16.696], [-9.712, -2.544, 16.727], [-6.938, -2.966, 16.75], [-4.618, -6.128, 16.754], [-3.786, -0.651, 16.755], [-7.374, -5.736, 16.794], [-11.282, -3.786, 18.638], [-2.621, -2.201, 18.664], [-5.779, -4.546, 18.665], [-5.017, 0.965, 18.626], [-8.142, -1.392, 18.645], [-3.025, -4.944, 18.657], [-2.238, 0.549, 18.664], [-5.396, -1.788, 18.665], [-8.554, -4.163, 18.641], [-7.734, 1.358, 18.614], [-9.713, -2.588, 20.573], [-1.069, -1.016, 20.569], [-4.208, -3.372, 20.575], [-7.359, -5.725, 20.574], [-6.571, -0.225, 20.565], [-4.6, -6.128, 20.58], [-3.822, -0.615, 20.564], [-6.968, -2.975, 20.576], [-6.182, 2.518, 20.577], [-9.311, 0.165, 20.579], [-11.284, -3.763, 22.505], [-2.642, -2.193, 22.496], [-5.782, -4.555, 22.506], [-5.002, 0.952, 22.504], [-8.138, -1.406, 22.509], [-3.039, -4.951, 22.507], [-2.248, 0.564, 22.506], [-5.387, -1.802, 22.502], [-8.532, -4.16, 22.502], [-7.753, 1.349, 22.504], [-9.719, -2.594, 24.436], [-1.078, -1.006, 24.424], [-4.213, -3.386, 24.421], [-7.349, -5.719, 24.453], [-6.567, -0.224, 24.414], [-4.606, -6.125, 24.469], [-3.824, -0.61, 24.443], [-6.963, -2.992, 24.439], [-6.165, 2.528, 24.435], [-9.334, 0.16, 24.445]]}}], "notes_on_the_results": {"notes": ["in cells 1 and 2 the two interfaces together are rich in the semiconductor's anions, as the search could choose among a face's endings and add atoms; a real contact with fewer to draw on could have another barrier", "the search could add or remove atoms at the chemical potentials given, as if from a reservoir, and the interface energy includes what that gained; had the two crystals been their only source, with pure elements left over or the alloy's proportions shifted, the same cells would give 1.25 J/m², or less if those elements reacted in turn", "along (001) this ordered alloy is a stack of pure planes, and the search tried only three of each face's four endings, so which parent compound's layer meets the contact, and a surplus of up to a plane, may come from that limit or from only a slight preference"]}, "run_times": ["structure search with the learned potential PET-MAD, 3 runs (133 to 174 atoms): 767 to 1,036 s each on 16 vCPUs (AMD EPYC).", "r²SCAN relaxation in our DFT code, 2 runs (134 to 174 atoms): 125 to 173 s each on 16 vCPUs (AMD EPYC).", "r²SCAN single point in our DFT code (134 atoms): 839 s on 16 vCPUs (AMD EPYC).", "r²SCAN single point in our DFT code (174 atoms): 987 s on 60 vCPUs (Intel Xeon)."]}